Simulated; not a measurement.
{"formula": "LaNiGa3", "space_group": "I-4m2", "property": "optical response and colour of a metal", "method": {"name": "r²SCAN", "program": "dft", "known_error": "In our tests on 21 metals, its reflectance near 633 nm missed the measured one by 4 percentage points in the median, but by 19 to 28 in copper, TiN and AuAl₂, and in an earlier test by 38 in VN."}, "notes": ["The spectrum is that of independent particles, without local fields or spin–orbit coupling. The free electrons' damping isn't calculated, but taken as 0.1 eV. The transitions between bands are smeared by 0.1 eV, and their lifetimes, which would smooth peaks and dips, are left out.", "A reflectance is a flat surface's at normal incidence, and the colour is that of its mirror reflection in daylight. They and ε are means over polarisations. The film is free-standing and has that mean ε, and the sunlight is AM1.5G. The sphere is far smaller than the wavelength, and a value for a range is a mean over photon energy. The dip is the lowest clear local minimum from 390 to 750 nm, and its place is only rough.", "r²SCAN misplaces the f levels of La, so the transitions from or to them are unreliable.", "The lowest plasmon is taken as the first energy at which ε₁ rises through zero with an ε₂ under 2, or under 5 if that zero is sharp. The strongest peak of energy loss can lie far higher. Over 8 eV ε₁ often grazes zero, so the plasmon can be many eV wide, and another zero could have counted. Its energy hasn't been tested against measurement."], "structure": {"cell": {"a": 4.23, "c": 10.395}, "sites": [["La", "2a", 0, 0, 0], ["Ni", "2c", 0, 0.5, 0.25], ["Ga", "2d", 0, 0.5, 0.75], ["Ga", "4e", 0, 0, 0.3766]], "relaxed_in": "r²SCAN", "starting_structure": "a calculated one from the Materials Project"}, "values": {"unscreened_plasma_energy_of_free_electrons_eV": 4.64, "least_unscreened_plasma_energy_over_polarisations_eV": 4.52, "polarisation_of_plasmon_and_onset": "none, as they are those of the mean ε", "lowest_plasmon_eV": 13.96, "interband_onset_eV": null, "reflectance_percent": {"450 nm": 50, "550 nm": 51, "633 nm": 47, "650 nm": 47}, "permittivity_at_633_nm": {"ε1": 5.1, "ε2": 17}, "dip_in_reflectance": {"wavelength_nm": 630, "reflectance_percent": 47}, "interband_ε2": {"0.5 eV": 51, "0.75 eV": 32, "1 eV": 19, "1.25 eV": 18, "1.5 eV": 17, "2 eV": 17, "3 eV": 14, "5 eV": 11}, "colour_CIELAB": {"L*": 76, "a*": -4, "b*": 0, "C*": 4}, "sunlight_absorbed_by_an_opaque_piece_percent": 45, "daylight_through_a_10_nm_film_percent": 23, "width_of_hyperbolic_range_eV": 0.0, "absorption_of_a_small_sphere_in_water_um2_per_um3": {"400 to 700 nm": 14, "700 to 1350 nm": 7.2}, "mean_interband_ε2_from_800_to_2500_nm": 25}, "ground_state": {"method": "r²SCAN", "program": "dft", "energy_above_hull_meV_per_atom": 71, "magnetic_order": "none"}, "notes_on_the_results": {"notes": ["The free electrons' plasma energy is 4.64 eV (4.5 across c and 4.9 along c). The mean ε₁ first rises through zero at 1.26 eV, but with an ε₂ of 19 that is too damped to count as a plasmon. The lowest zero that is sharp, or has little loss, is the plasmon at 13.96 eV.", "Up to 8 eV, the mean ε₂ of the transitions between bands has a local peak of 21 at 2.4 eV. It is already over 1 at 0.3 eV, the lowest energy that is looked at, so no onset is given. A clear window, in which it stays under 1 just above the plasmon, is looked for only where the plasmon lies under 5 eV.", "At 633 nm, depending on the polarisation, it reflects 48% across c and 45% along c, a contrast of 3 points.", "The absorption of a small sphere of it in water has no strong, clear peak between 0.5 and 5 eV, but rises to 51 μm² per μm³ by 5 eV. The sphere's plasmon needs ε₁ near −3.5 and a small ε₂.", "From 1.37 eV to 1.53 eV, ε₁ is negative for one polarisation and positive for another, and that is the widest of several such stretches. But to count as hyperbolic it has to be larger in size than ε₂ in both, and no such range is 0.05 eV wide. Within that stretch it comes nearest at 1.44 eV, where ε is −0.92 + 22i across c and 2.0 + 15i along c.", "The remaining notes are on the crystal's structure and ground state.", "The crystal lies 71 meV per atom above another structure of this formula, one from OQMD in space group I4mm."]}, "run_times": {"this_property": ["r²SCAN single point with independent-particle optics (5 atoms, 600 k-points, 80 bands, k·p interpolation between the k-points): 40 s on 4 vCPUs (AMD EPYC)."]}}